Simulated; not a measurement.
{"material": "amorphous Al₅₃P₂₆Na₂₁ oxide", "family": "silicate glasses and oxynitrides", "design": {"base": "Al", "second": "Na", "second_percent": 21, "third": "P", "third_percent": 26, "fourth": null, "fourth_percent": 0, "nitrogen": 0}, "nominal_atomic_percent": {"Al": 20.78, "Na": 8.24, "O": 60.78, "P": 10.2}, "method": "The learned potential PET-MAD-S 1.6 cooled 6 melts of about 98 atoms (starting temperature 3500 to 4300 K) at 78 to 95 K/ps, with its pressure corrected to DFT's, to 45% of their starting temperature, and then to 300 K in a few ps. r²SCAN+rVV10 then relaxed each glass's atoms and volume at 0 K. Springs kept the hot anions from pairing. So fast a quench leaves more disorder than a real glass has, and the composition may really crystallise or unmix. VASP then calculated the cells in r²SCAN+rVV10 at one k-point, without spin. A cell counts as relaxed if no force is over 0.15 eV/Å. A learned potential proposes how the ions follow a strain or a field, and directions in which it slides are pinned. That can leave one cell's modulus a fifth too high. The moduli are Voigt's averages, an upper bound. Neighbours are counted within 1.32 times the cation's usual distance to its three nearest anions, and their means are over the cations. The mean bond length averages each kind of bond's median. The formation energy is from the elements' crystals and molecules, whose runs had their own cutoff and k-meshes, with no correction. The electrons' responses are plain r²SCAN's. The spectrum is of independent electrons on a finer mesh, with the empty bands raised by HSE06's shift. Tauc's line is fitted where α is 30,000 to 200,000 per cm, and no gap is given where it ends well below the cells' lowest transitions. The index is at 633 nm, from ε∞ in a finite field, with that spectrum's dispersion.", "check_against_measurements": {"summary": "Against measurements on dense films and bulk glasses of oxides and oxynitrides, this method's mean error, and its root-mean-square error in a change, were: density 1% low and 5% (45 cases); Young's modulus 18% low and 21% (29 cases); index 1% high and 3% (34 cases); dielectric constant κ 3% low and 37% (76 cases); Tauc gap 13% low and 23% (31 cases, and 1 with no value). Over amorphous materials of all sorts, they were 1% high and 2% for 50 bond lengths, and 1% high and 13% for 53 coordination numbers. No formation energy or thermal conductivity was compared.", "properties": {"density": {"bar": "met", "least_change_taken_as_resolved": "12%"}, "Young's modulus": {"bar": "missed, with an error in a change of 21% (23% among films), against a bar of 11% and 64% for predicting no change", "least_change_taken_as_resolved": "26%"}, "refractive index": {"bar": "missed, with an error in a change of 4.1% among films, against a bar of 3.5% and 19% for predicting no change", "least_change_taken_as_resolved": "7%"}, "dielectric constant κ": {"bar": "missed, with an error in a change of 37% (45% among films), against a bar of 15% and 90% for predicting no change", "least_change_taken_as_resolved": "45%"}, "Tauc gap": {"bar": "missed, with an error in a change of 23%, against a bar of 9% and 39% for predicting no change", "least_change_taken_as_resolved": "26%"}, "mean bond length": {"bar": "missed, with an error in a change of 2.7% among films, against a bar of 2% and 22% for predicting no change", "least_change_taken_as_resolved": "4%"}, "mean coordination number": {"bar": "missed, with an error in a change of 13% (15% among films), against a bar of 10% and 69% for predicting no change", "least_change_taken_as_resolved": "17%"}}}, "density_g_per_cm3": {"mean": 2.661, "standard_error": 0.02, "cells": 6}, "youngs_modulus_gpa": {"mean": 73.225, "standard_error": 2.066, "cells": 6}, "refractive_index": {"mean": 1.542, "standard_error": 0.004, "cells": 4}, "static_dielectric_constant": {"mean": 6.393, "standard_error": 0.162, "cells": 4}, "tauc_gap_ev": {"mean": 6.221, "standard_error": 0.043, "cells": 4}, "mean_coordination": {"mean": 4.539, "standard_error": 0.035, "cells": 6}, "mean_bond_length_angstrom": {"mean": 1.902, "standard_error": 0.01, "cells": 6}, "formation_energy_ev_per_atom": {"mean": -2.868, "standard_error": 0.006, "cells": 6}, "reuss_lower_bound_on_youngs_modulus_gpa": 66.607, "neighbours": {"Al": {"O": {"number": 4.279, "median_distance_angstrom": 1.777}}, "Na": {"O": {"number": 5.875, "median_distance_angstrom": 2.445}}, "O": {"Al": {"number": 1.462, "median_distance_angstrom": 1.777}, "Na": {"number": 0.79, "median_distance_angstrom": 2.445}, "P": {"number": 0.672, "median_distance_angstrom": 1.534}}, "P": {"O": {"number": 4.0, "median_distance_angstrom": 1.534}}}, "spectrum": {"note": "Near and below the gap it includes the defect states that so fast a quench leaves.", "photon_energy_ev": [5.2, 5.7, 6.2, 6.7, 7.2, 7.7, 8.2, 8.7, 9.2], "epsilon_2": [0.0, 0.002, 0.015, 0.05, 0.152, 0.261, 0.423, 0.628, 0.814]}, "notes_on_the_results": {"remarks": ["HSE06's highest filled and lowest empty levels at Γ, which may be a defect's, lie 5.67, 5.90, 6.07, 5.71 eV apart in the cells. It puts the six levels on each side of the gap 1.13 eV further apart, on average, than r²SCAN does.", "Tauc's line is fitted to the cells' mean r²SCAN spectrum of independent electrons, raised by that much, where α is 30,000 to 200,000 cm⁻¹. α first reaches 10,000 cm⁻¹ at 6.70 eV and 100,000 cm⁻¹ at 8.25 eV.", "The cells' own indices are 1.550, 1.546, 1.535, 1.537, and those cells' mean density is 2.671 g/cm³."]}, "run_times": ["melt and quench on the learned potential PET-MAD-S 1.6 (with VASP's single points, to correct its pressure), 6 runs (97 to 102 atoms): 4,701 to 6,848 s each on 4 vCPUs (AMD EPYC, Intel Xeon).", "r²SCAN+rVV10 relaxation in VASP, 6 runs (97 to 102 atoms): 323 to 769 s each on 16 vCPUs (AMD EPYC, Intel Xeon).", "r²SCAN response to a field in VASP, 4 runs (97 to 102 atoms): 477 to 1,477 s each on 16 vCPUs (AMD EPYC, Intel Xeon).", "r²SCAN+rVV10 force constants in VASP, 4 runs (97 to 102 atoms): 817 to 1,182 s each on 16 vCPUs (AMD EPYC, Intel Xeon).", "r²SCAN+rVV10 elastic constants in VASP, 6 runs (97 to 102 atoms): 1,351 to 2,284 s each on 16 vCPUs (AMD EPYC, Intel Xeon).", "HSE06 levels in VASP, 4 runs (97 to 102 atoms): 92 to 124 s each on 16 vCPUs (AMD EPYC, Intel Xeon).", "r²SCAN optical spectrum in VASP, 4 runs (97 to 102 atoms): 557 to 650 s each on 16 vCPUs (AMD EPYC)."]}